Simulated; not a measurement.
{"property": "adsorption energy", "adsorbate": "ZrCl4", "adsorbate_name": "zirconium tetrachloride", "adsorbate_formula": "Cl4Zr", "surface": "bare anatase TiO₂(101)", "series": ["Adsorption of compounds of Zr on bare anatase TiO₂(101), changing the ligands", "Adsorption of the compounds MCl4 on bare anatase TiO₂(101), changing the central atom M", "Adsorption of ZrCl4 on bare oxides, changing the oxide", "Adsorption of ZrCl4 on bare TiO₂ and SrTiO₃, changing the form and face"], "definition": "The energy of the slab with one adsorbate, less those of the relaxed clean slab and the free adsorbate, so that a negative one means binding. It has no zero-point, thermal or spin–orbit term.", "method": "Plane-wave PAW DFT, with a dipole correction and Gaussian smearing of 0.01 eV, extrapolated to none. r²SCAN+rVV10 relaxed the slabs at a cutoff of 570 eV with the Γ point. rev-vdW-DF2, RPBE-D3, HSE06-D3 and ωB97M-V are self-consistent single points on those structures, at 510 eV (570 for ωB97M-V). D3 is the dftd3 library's, with zero damping for RPBE and Becke–Johnson damping for HSE06. The free adsorbate is in a box, at Γ. The DFT code's cutoffs are the middle of a smooth edge, and its single points have its search for lower electronic states. The slab's runs have no spin, and that with the adsorbate was tested for a magnetic state.", "slab": "The slab was cut from the bulk crystal, with 4 corrugated layers, of which the lowest is held. Its back is bare and relaxed. Its cell has 96 O and 48 Ti, and one adsorbate on one side, which is 0.86 per nm².", "search": "The learned potential PET-MAD with D3 and another learned potential proposed poses from 208 starts and 48 further moves. DFT took a few steps in 7 trials, and went on to relax 2. The search was for the whole molecule, and didn't look for its reactions, whose products may lie much lower. Starts were put in contact, so a barrier may lie between the gas and a structure here.", "known_errors": "Against 25 measured energies of small molecules on bare MgO, TiO₂ and ZnO, r²SCAN+rVV10 passed our check. It missed them by 0.12 eV on average (20% of their mean), always binding too strongly, and changes between like cases by 0.08 eV (23%). The other methods' errors in the energies were 9% in rev-vdW-DF2, 17% in RPBE-D3, 24% in HSE06-D3 and 19% in ωB97M-V. None of those adsorbates had Cl or Zr, so this case counts as unchecked. In 76 adsorptions of molecules on silicon and, less often, its oxide and nitride, mostly weak ones, the mean differences from our values corrected to CCSD(T) were 8% (0.05 eV) for r²SCAN+rVV10, 10% for rev-vdW-DF2, 12% for ωB97M-V, 15% for RPBE-D3 and 17% for HSE06-D3. In 70 random cases, two searches that were at least as thorough as this one differed by over 0.05 eV in five (by up to 1.2 eV, or about 50%), and in a sixth only one of them found a minimum with the molecule whole. So a lower structure is missed in a few per cent or more. In 25 cases, 1.3 to 2 times the area moved the energy by 0.02 eV on average (1%), and 0.19 at most. In 27 cases on nine crystalline faces, a slab half as thick again moved it by 0.01 eV on average (1%) and 0.08 at most, but on rutile TiO₂(110) the thickness moved it by up to 0.3 eV (12%).", "adsorption_energy_eV": {"r²SCAN+rVV10": -2.67, "rev-vdW-DF2": -2.14, "RPBE-D3": -1.64, "HSE06-D3": -2.95, "ωB97M-V": -2.76}, "agreement": "The 5 functionals agree on the sign. They span 1.31 eV, or 49% of r²SCAN+rVV10's value.", "log10_of_the_desorption_rate_per_s": {"about": "Only an estimate, which takes the binding energy for the barrier. Its prefactor of 1e16 per second is assumed, and could be off by two or three powers of ten. Each 0.1 eV of error in the energy is about another, and r²SCAN+rVV10 mostly binds too strongly, so the true rate is probably higher, and may lie outside the range. A reaction may come first.", "150 °C": {"r²SCAN+rVV10": -16, "range_over_the_functionals": [-19, -4]}, "300 °C": {"r²SCAN+rVV10": -7, "range_over_the_functionals": [-10, 2]}}, "in_r²SCAN+rVV10": {"geometry": {"about": "A bond here is a distance within 0.4 Å of the sum of two covalent radii, or 0.3 Å with H.", "binding": "Its Zr is bonded to 3 O of the surface; 3 of its Cl are each bonded to 1 Ti of the surface.", "bonds_to_the_surface": {"adsorbate Zr (which had bonds to 4 Cl) to surface O (which had bonds to 2 Ti)": {"ang": [2.09, 2.09], "bond_index_ICOBI": [0.62, 0.62]}, "adsorbate Cl (which had bonds to 1 Zr) to surface Ti (which had bonds to 5 O)": {"ang": [2.48, 2.48, 2.53], "bond_index_ICOBI": [0.44, 0.44, 0.39]}, "adsorbate Zr (which had bonds to 4 Cl) to surface O (which had bonds to 3 Ti)": {"ang": [2.79], "bond_index_ICOBI": [0.1]}}, "height_of_its_lowest_Zr_over_the_outermost_O_ang": 1.36, "its_most_changed_bonds_free_and_adsorbed_ang": {"Zr–Cl": [[2.323, 2.591], [2.323, 2.585], [2.323, 2.585], [2.324, 2.353]]}, "largest_move_in_the_slab_but_for_H_ang": {"O": 0.39}, "shortest_distance_to_its_periodic_images_ang": 6.0}, "parts_of_the_energy_eV": {"straining_the_slab": 1.88, "straining_the_adsorbate": 2.75, "between_its_periodic_images_without_the_slab": 0.01, "joining_the_two_in_those_shapes": -7.31}, "rVV10's_term_within_the_whole_eV": -0.63, "bader_charges_e": {"net_on_the_adsorbate's_atoms": 0.06, "at_its_closest_bonds_before_and_after": {"surface O (which had bonds to 2 Ti)": [-1.04, -1.22], "adsorbate Cl (which had bonds to 1 Zr)": [-0.59, -0.62], "surface Ti (which had bonds to 5 O)": [2.29, 2.32], "adsorbate Zr (which had bonds to 4 Cl)": [2.35, 2.52]}}, "dipole_of_the_free_adsorbate_debye": 0.01, "shift_of_the_vacuum_level_on_adsorption_eV": 0.9, "vibrations": {"about": "Harmonic and unscaled. The slab is fixed but for atoms bonded to the adsorbate (unless 6.5 or more times as heavy as their partner), so some modes are partly the slab's. The zero-point change is with all of it fixed. The adsorbed list has only modes with over 12% of their kinetic energy on the adsorbate, so it may lack the Zr–O stretching against the surface, in which mostly the slab's lighter atom moves. Modes against the surface are rough, and those under 100 cm⁻¹ aren't listed.", "free_per_cm": [425, 423, 422, 373, 105, 104, 104], "adsorbed_per_cm": [410, 395, 385, 379, 369, 363, 361, 312, 307, 258, 236, 236, 231, 204, 200, 190, 151, 126, 115, 115, 106], "change_of_zero_point_energy_on_adsorption_eV": 0.04}, "other_relaxed_structures": [{"binding": "Its Zr is bonded to 1 O of the surface; 2 of its Cl are each bonded to 1 Ti of the surface.", "closest_bonds": ["adsorbate Zr (which had bonds to 4 Cl) to surface O (which had bonds to 2 Ti), 2.02 Å", "adsorbate Cl (which had bonds to 1 Zr) to surface Ti (which had bonds to 5 O), 2.52 Å"], "energy_from_the_same_zero_eV": -2.04}], "structure": {"about": "In Å, from the slab's nearest atom, with z along the outward normal.", "cell_ang": [[11.325, 0.0, 0.0], [0.0, 10.247, 0.0], [0.0, 0.0, 34.0]], "adsorbate": ["Zr -1.54 -0.37 1.36", "Cl -3.26 -2.28 1.63", "Cl 0.18 -2.28 1.63", "Cl -1.54 2.21 1.54", "Cl -1.54 -0.18 3.70"], "nearest_atoms_of_the_slab": ["O 0.00 0.00 0.00", "O -3.08 0.00 0.00", "Ti 0.39 -1.80 -0.80", "Ti -3.47 -1.80 -0.80", "Ti -1.54 3.42 -0.69", "O -1.54 -2.14 -0.80", "O 0.37 2.94 -0.72", "O -3.45 2.94 -0.72", "O 2.26 -2.23 -0.67", "O -5.35 -2.23 -0.67", "O -1.54 1.57 -1.59", "O -1.54 5.09 0.03", "O 0.35 -3.63 -1.43", "O -3.44 -3.63 -1.43", "Ti 0.32 1.13 -1.52", "Ti -3.40 1.13 -1.52"]}}, "orbital_levels_from_the_vacuum_eV": {"about": "A thin slab's edges differ from a thick crystal's, and may be those of either face. An empty level within 1.2 eV of the vacuum is left out.", "r²SCAN+rVV10": {"clean_slab_over_the_whole_zone": {"highest_filled": -7.73, "lowest_empty": -4.96}, "free_adsorbate": {"highest_filled": -8.67, "lowest_empty": -3.37}, "clean_slab_on_the_mesh": {"highest_filled": -7.85, "lowest_empty": -4.96}, "with_the_adsorbate_on_the_mesh": {"highest_filled": -8.27, "lowest_empty": -5.87, "shares_of_those_on_the_adsorbate": [0.9, 0.0]}}, "HSE06": {"clean_slab_over_the_whole_zone": {"highest_filled": -8.46, "lowest_empty": -4.55}, "free_adsorbate": {"highest_filled": -9.3, "lowest_empty": -3.11}, "clean_slab_on_the_mesh": {"highest_filled": -8.58, "lowest_empty": -4.55}, "with_the_adsorbate_on_the_mesh": {"highest_filled": -8.88, "lowest_empty": -5.49, "shares_of_those_on_the_adsorbate": [0.91, 0.0]}}}, "runs_below": "They are those on the slab with its adsorbate, and any that ran out of memory. The references' had like inputs, and are left out with their warnings. The first steps were stopped after six on purpose, which the DFT code can call a failure.", "run_times": ["relaxations with a learned potential, and not DFT (149 atoms): 31 s on one shared H100.", "search for poses with the learned potential PET-MAD-S 1.6.0 and D3 (149 atoms): 2,016 s on 16 vCPUs (AMD EPYC).", "r²SCAN+rVV10 first steps from several poses in the DFT code, 2 runs (149 atoms): 335 to 437 s each on 8 vCPUs (AMD EPYC).", "r²SCAN+rVV10 relaxation (149 atoms): 115 s on 8 vCPUs (AMD EPYC).", "r²SCAN+rVV10 forces at displaced structures, for vibrations, in the DFT code (149 atoms): 3,298 s on 8 vCPUs (AMD EPYC).", "r²SCAN+rVV10 single point, 2 runs (149 atoms): 349 to 444 s each on 8 vCPUs (AMD EPYC).", "rev-vdW-DF2 and RPBE single points (149 atoms): 57 s on 8 vCPUs (AMD EPYC).", "HSE06 single point (149 atoms): 18 s on one H100.", "ωB97M-V single point (149 atoms): 32 s on one H100."]}